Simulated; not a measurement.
{"formula": "FeOF", "space_group": "P4_2/m", "property": "band gap", "method": {"name": "HSE06, without phonons or spin–orbit coupling", "program": "dft", "known_error": "In our tests on 44 magnetic insulators of 3d metals, HSE06 missed the measured gap, mostly an edge of absorption, by 0.7 eV on average, and was usually too wide."}, "notes": ["HSE06's band edges were sought on its k-mesh, at points where the ground state's bands lie at or near their edges, and where its own levels pointed to a narrower gap. So a place that symmetry doesn't fix is usually taken from those bands, and is only rough.", "Excitations within a partly filled d shell can absorb light far below this gap.", "Coordinates of k are in the reciprocal axes of the conventional cell.", "The remaining notes are on the crystal's structure and ground state.", "r²SCAN+U can choose the wrong magnetic order, or give one to a crystal that really has none."], "structure": {"cell": {"a": 6.567, "c": 3.038}, "sites": [["Fe", "4j", 0.2267, 0.2371, 0], ["O", "4j", 0.2596, 0.9515, 0], ["F", "4j", 0.2638, 0.5537, 0]], "relaxed_in": "r²SCAN+U (U = 2.5 eV on Fe)", "starting_structure": "a calculated one from the Materials Project"}, "values": {"band_gap_eV": 3.79, "gap_type": "indirect", "valence_top_at": "near k = (0.5, 0.03, 0.16)", "conduction_bottom_at": "X", "least_direct_gap_eV": 3.86, "least_direct_gap_at": "near k = (0.5, 0.5, 0.25)", "sizes_of_the_largest_moments_within_atomic_spheres_μB": {"Fe": 3.92, "O": 0.12}}, "measured": ["Measured on FeOF (P42/mnm): ordered moment 4.8 μB (for Fe, 4.2 K).", "Measured on FeOF (tetragonal, P42/mnm): ordered moment 4.8 μB (for Fe, neutron diffraction)."], "ground_state": {"method": "r²SCAN+U", "program": "dft", "energy_above_hull_meV_per_atom": 2, "band_gap_eV": 2.73, "magnetic_order": "antiferromagnetic"}, "run_times": {"this_property": ["HSE06 single point with band energies (12 atoms, 64 k-points, bands at 3 k-points, spin-polarised): 44 s on 16 vCPUs (AMD EPYC)."]}}